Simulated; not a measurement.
{"formula": "Co3GaAl2", "space_group": "P4/mmm", "property": "surface energy and work function", "of": {"face": "(0 0 1)", "termination": "half a plane of Ga, with Co at 1.41 Å beneath it as cut"}, "method": {"name": "r²SCAN on a slab", "program": "dft", "known_error": "In our r²SCAN tests on four faces of Fe and Ni, work functions were 0.25 to 1.0 eV too low, and Fe's mean surface energy matched measurement; other magnets' are untested."}, "notes": ["The slab was started in the crystal's magnetic order, and no other was tried at the face.", "The surface stress is rough: in our test on one face of a metal, it went from 0.8 to 1.9 N/m with the mesh and the thickness.", "The moments are sizes, for each element's outermost atoms, however deep those lie. Each is within a sphere whose radius is about 0.4 of its atom's shortest bond, so a change in that bond at the face changes the value by that alone.", "The cut leaves half of one plane on each side, and a face that ends in a whole plane can have very different values.", "The slab is bare and stoichiometric. A learned potential (PET-OMat) chose its cut and starting positions, from which r²SCAN relaxed it. A reconstruction may have been missed, and no other thickness was tried.", "The remaining notes are on the crystal's structure and ground state.", "r²SCAN can give a metal moments that are too large, or that the real one lacks, and can choose the wrong order."], "caution": "The crystal's structure or ground state is in some doubt; see the notes after the results.", "values": {"surface_energy_J_per_m2": 2.5, "work_function_eV": 4.52, "tensile_surface_stress_averaged_over_directions_N_per_m": 2.2, "outer_atoms_move_out_from_slab_middle_A": {"Ga": -0.15}, "moment_within_spheres_of_topmost_atoms_μB": {"Co": 0.91}, "their_moment_within_spheres_in_the_crystal_μB": {"Co": 0.7}}, "structure": {"cell": {"a": 2.858, "c": 8.432}, "sites": [["Co", "1a", 0, 0, 0], ["Co", "2g", 0, 0, 0.3333], ["Ga", "1d", 0.5, 0.5, 0.5], ["Al", "2h", 0.5, 0.5, 0.1656]], "relaxed_in": "r²SCAN", "starting_structure": "a calculated one from the Alexandria database", "slab": {"atoms": 48, "thickness_A": 16.9, "surface_cell": {"a": 5.8, "b": 5.63, "gamma": 90.0}}}, "ground_state": {"method": "r²SCAN", "program": "dft", "energy_above_hull_meV_per_atom": 0, "magnetic_order": "antiferromagnetic"}, "notes_on_the_results": {"notes": ["The cut breaks 49.0 Co–Ga (2.46 Å), 24.5 Ga–Ga (2.81 to 2.90 Å), 12.2 Co–Co (2.81 Å) and 12.2 Ga–Al (2.82 Å) bonds per nm², for the two new faces together.", "The remaining notes are on the crystal's structure and ground state.", "In its magnetic order, a distortion strains the crystal by up to 1.6%, which is averaged out in the structure that is given."]}, "run_times": {"this_property": ["The learned potential PET-OMat, first guess at the structure, which DFT may not use (12 atoms): 11 s on 4 vCPUs (AMD EPYC).", "The learned potential PET-OMat, screening and relaxations of candidate slabs, 4 runs: from 37 s (at most 96 atoms, 1 face) to 91 s (at most 96 atoms, 11 faces) on 16 vCPUs, summing to 4.2 min.", "r²SCAN relaxation in a fixed cell, 4 runs (spin-polarised, cell with vacuum): from 62 s (48 atoms, 49 k-points, 4 steps) to 5.4 min (48 atoms, 49 k-points, 6 steps) on 16 vCPUs, summing to 13 min.", "r²SCAN single point, 7 runs (spin-polarised): from 25 s (12 atoms, 2,300 k-points) to 4.3 min (48 atoms, 100 k-points, cell with vacuum) on 16 vCPUs, summing to 15 min.", "Together these used 8.6 vCPU-hours.", "These runs were for 4 cuts of its faces together."]}}